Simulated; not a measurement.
{"formula": "Mg2ZrRh", "space_group": "I4/mmm", "property": "plasma frequency and Fermi velocity", "method": {"name": "r²SCAN", "program": "The DFT code and BoltzTraP2 26.3.1", "known_error": "In our tests on 28 metals, its plasma frequencies missed the measured ones by 13% in the median and were mostly too high, most of all in the magnets Fe and FeSn, at 1.7 and 2.6 times the measured."}, "notes": ["BoltzTraP2 interpolated the bands from 157 irreducible k-points. The sums over the Fermi surface are at 300 K, without spin–orbit coupling. The plasma frequency is Drude's, unscreened. All electrons are taken to have one mean free path λ, which isn't calculated. Correlations that make electrons heavier are left out."], "structure": {"cell": {"a": 4.331, "c": 16.602}, "sites": [["Mg", "4c", 0, 0.5, 0], ["Mg", "4e", 0, 0, 0.1443], ["Zr", "4e", 0, 0, 0.3508], ["Rh", "4d", 0, 0.5, 0.25]], "relaxed_in": "r²SCAN", "starting_structure": "a calculated one from the Alexandria database"}, "values": {"plasma_frequency_eV": 3.7, "rms_fermi_velocity_1e5_m_per_s": 4.61, "resistivity_times_mean_free_path_1e-16_ohm_m2": 18.3, "lowest_plasma_frequency_eV": 3.62, "highest_plasma_frequency_eV": 3.84, "resistivity_times_mean_free_path_along_best_axis_1e-16_ohm_m2": 15.3, "resistivity_times_mean_free_path_along_worst_axis_1e-16_ohm_m2": 20.3}, "ground_state": {"method": "r²SCAN", "program": "dft", "energy_above_hull_meV_per_atom": 59, "magnetic_order": "none"}, "notes_on_the_results": {"notes": ["The plasma frequency is 3.62 eV in the ab plane and 3.84 along c, with a root mean square of 3.70. On their own k-mesh, these sums have 0.48 states per eV and atom at the Fermi level.", "The resistivity times λ is 20.3 × 10⁻¹⁶ Ω m² in the ab plane and 15.3 along c, with a harmonic mean of 18.3."]}, "run_times": {"this_property": ["r²SCAN single point with band energies (8 atoms, 400 k-points, bands at 60 k-points): 14 s on 4 vCPUs (Intel Xeon).", "r²SCAN single point with band energies, 2 runs (8 atoms, 400 k-points): 11 s (bands at 157 k-points) and 13 s (bands at 320 k-points) on 16 vCPUs (Intel Xeon).", "BoltzTraP2, band interpolation and Boltzmann transport, 2 runs (8 atoms, 6 bands): 6 s (60 irreducible k-points) and 6 s (157 irreducible k-points) on 4 vCPUs (Intel Xeon).", "Together these used 8.1 vCPU-minutes."]}}